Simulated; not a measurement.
{"formula": "C14H14N2NiO5S2", "space_group": "P-1", "property": "Bader charges", "method": {"name": "r²SCAN+rVV10, with Bader's analysis of the density", "program": "our DFT code", "known_error": "In our tests on over 100 crystals, our DFT code's and VASP's mean charges of an element differed by 0.01 e in the median, and by about 0.3 e at most, in perchlorates, where our DFT code's match a calculation with all the electrons."}, "notes": ["Sites are numbered by element in the order of the structure's list, and are given only where an element's atoms differ by 0.05 e or more.", "A Bader charge is not an oxidation state: in a salt it's usually smaller, and in an alloy it also counts how the atoms share the space.", "Our own script averages the atoms' charges, and gives any maximum of the density on a bond between two like atoms of a non-metal or metalloid to those atoms.", "The remaining notes are on the crystal's structure and ground state.", "Without a U, the gap in r²SCAN+rVV10 of a compound with moments on an open d shell can be several times too narrow.", "r²SCAN+rVV10 can choose the wrong magnetic order, or give one to a crystal that really has none."], "caution": "The crystal's structure or ground state is in some doubt; see the notes after the results.", "values": {"mean_charges_e": {"N": -1.32, "H": 0.17, "Ni": 1.3, "C": 0.35, "O": -1.25, "S": 0.18}, "charges_of_unlike_sites_e": {"H1": 0.1, "H2": 0.07, "H3": 0.12, "H4": 0.11, "H5": 0.09, "H6": 0.64, "H7": 0.07, "H8": 0.08, "H9": 0.63, "H10": 0.1, "H11": 0.11, "H12": 0.08, "H13": 0.13, "H14": 0.08, "C1": 0.53, "C2": -0.01, "C3": 0.51, "C4": 0.55, "C5": 1.74, "C6": -0.02, "C7": 0.0, "C8": 1.7, "C9": -0.2, "C10": -0.13, "C11": 0.55, "C12": -0.21, "C13": 0.0, "C14": -0.15}, "mean_basin_volumes_Å3": {"N": 13.1, "H": 5.3, "Ni": 9.5, "C": 9.4, "O": 16.0, "S": 25.4}}, "structure": {"cell": {"a": 8.06, "b": 10.137, "c": 10.72, "alpha": 67.05, "beta": 70.96, "gamma": 86.67}, "sites": [["N", "2i", 0.1166, 0.1223, 0.1663], ["N", "2i", 0.1347, 0.5484, 0.7286], ["H", "2i", 0.0817, 0.5086, 0.308], ["H", "2i", 0.0548, 0.3048, 0.6106], ["H", "2i", 0.12, 1.0008, 0.3714], ["H", "2i", 0.123, 0.2234, 0.9566], ["H", "2i", 0.1613, 0.0873, 0.6064], ["H", "2i", 0.1864, 0.521, 0.0343], ["H", "2i", 0.2649, 0.8018, 0.3146], ["H", "2i", 0.2615, 0.0331, 0.8806], ["H", "2i", 0.2687, 0.4241, 0.1533], ["H", "2i", 0.3478, 0.0677, 0.4773], ["H", "2i", 0.3697, 0.5856, 0.7548], ["H", "2i", 0.474, 0.9154, 0.8048], ["H", "2i", 0.4821, 0.2649, 0.1615], ["H", "2i", 0.5266, 0.409, 0.6728], ["Ni", "2i", 0.0068, 0.7111, 0.7828], ["C", "2i", 0.0528, 0.4691, 0.6876], ["C", "2i", 0.1309, 0.364, 0.641], ["C", "2i", 0.1558, 0.0047, 0.2634], ["C", "2i", 0.156, 0.1276, 0.0328], ["C", "2i", 0.2198, 0.256, 0.3936], ["C", "2i", 0.2359, 0.8928, 0.231], ["C", "2i", 0.2338, 0.0195, 0.991], ["C", "2i", 0.2597, 0.7758, 0.8356], ["C", "2i", 0.2784, 0.8989, 0.091], ["C", "2i", 0.2755, 0.1469, 0.5154], ["C", "2i", 0.3013, 0.5217, 0.7238], ["C", "2i", 0.3056, 0.3381, 0.6341], ["C", "2i", 0.3906, 0.4202, 0.6774], ["C", "2i", 0.4184, 0.8047, 0.87], ["O", "2i", 0.072, 0.221, 0.3923], ["O", "2i", 0.1357, 0.6835, 0.9314], ["O", "2i", 0.2161, 0.4226, 0.0822], ["O", "2i", 0.2577, 0.8384, 0.7098], ["O", "2i", 0.3206, 0.3645, 0.3041], ["S", "2i", 0.3878, 0.7578, 0.0561], ["S", "2i", 0.4257, 0.2145, 0.5727]], "relaxed_in": "r²SCAN+rVV10", "starting_structure": "a measured one from the Crystallography Open Database"}, "ground_state": {"method": "r²SCAN+rVV10", "program": "our DFT code", "energy_above_hull_meV_per_atom": 205, "magnetic_order": "antiferromagnetic", "kind_of_order_is_decided_in_this_method": false}, "notes_on_the_results": {"notes": ["The remaining notes are on the crystal's structure and ground state.", "The magnetic order is undecided, since the lowest states are too close to rank with confidence."]}, "run_times": {"this_property": ["Our DFT code, r²SCAN+rVV10 single point with Bader charges (76 atoms, 60 k-points, spin-polarised): 4.6 min on 16 vCPUs (AMD EPYC)."]}}